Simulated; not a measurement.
{"formula": "Pd2RhTe4", "space_group": "C2/m", "property": "plasma frequency and Fermi velocity", "method": {"name": "r²SCAN", "program": "The DFT code and BoltzTraP2 26.3.1", "known_error": "In our tests on 28 metals, its plasma frequencies missed the measured ones by 13% in the median and were mostly too high, most of all in the magnets Fe and FeSn, at 1.7 and 2.6 times the measured."}, "notes": ["BoltzTraP2 interpolated the bands from 2684 irreducible k-points. The sums over the Fermi surface are at 300 K, without spin–orbit coupling. The plasma frequency is Drude's, unscreened. All electrons are taken to have one mean free path λ, which isn't calculated. Correlations that make electrons heavier are left out."], "values": {"plasma_frequency_eV": 3.87, "rms_fermi_velocity_1e5_m_per_s": 5.23, "resistivity_times_mean_free_path_1e-16_ohm_m2": 18.4, "lowest_plasma_frequency_eV": 3.18, "highest_plasma_frequency_eV": 4.57, "resistivity_times_mean_free_path_along_best_axis_1e-16_ohm_m2": 13.7, "resistivity_times_mean_free_path_along_worst_axis_1e-16_ohm_m2": 27.2}, "structure": {"cell": {"a": 13.006, "b": 4.103, "c": 6.931, "beta": 119.86}, "sites": [["Pd", "4i", 0.2656, 0, 0.2876], ["Rh", "2a", 0, 0, 0], ["Te", "4i", 0.1105, 0, 0.449], ["Te", "4i", 0.3687, 0, 0.0191]], "relaxed_in": "r²SCAN", "starting_structure": "a calculated one from the Alexandria database"}, "ground_state": {"method": "r²SCAN", "program": "dft", "energy_above_hull_meV_per_atom": 51, "magnetic_order": "none"}, "notes_on_the_results": {"notes": ["The plasma frequency is 4.57 eV at 17° from a, 3.72 along b and 3.18 at 17° from the normal to the ab plane, with a root mean square of 3.87. On their own k-mesh, these sums have 0.48 states per eV and atom at the Fermi level.", "The resistivity times λ is 13.7 × 10⁻¹⁶ Ω m² at 15° from a, 18.8 along b and 27.2 at 15° from the normal to the ab plane, with a harmonic mean of 18.4."]}, "run_times": {"this_property": ["r²SCAN single point with band energies, 8 runs (7 atoms, 288 k-points): from 13 s (bands at 137 k-points) to 31 s (bands at 1,342 k-points) on 16 vCPUs (AMD EPYC), summing to 2.7 min.", "BoltzTraP2, band interpolation and Boltzmann transport, 4 runs (7 atoms, 6 bands): from 4 s (137 irreducible k-points) to 35 s (2,684 irreducible k-points) on 4 vCPUs (AMD EPYC), summing to 53 s.", "Together these used 47 vCPU-minutes."]}}